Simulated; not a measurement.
{"formula": "VCoPt2", "space_group": "P4/mmm", "property": "relaxed structure and formation energy", "method": {"name": "r²SCAN", "program": "dft", "known_error": "On magnetic metals in our tests, it missed measured formation enthalpies by 0.08 eV per atom and volumes by 2% on average. Its competing phases and elements may have used any of our builds. Put on one zero, their energies agreed within 0.13 meV per atom in nine of ten, but about one magnetic run in fifty ended in another state."}, "notes": ["A learned potential took the relaxation's first steps, and DFT finished it. No distortion of lower symmetry was looked for, except any that an order of spins or orbitals brings, so the crystal may be unstable against one.", "The values with spin–orbit coupling rest on a further run, with no atom moved and the spins started along c. All the others leave it out.", "The hull is built from a list of measured and predicted phases of these elements, in the same method. Most of those were relaxed by a learned potential and then loosely by DFT, which in a few left the potential's cell as it was.", "In our tests the cohesive energies of 22 transition metals missed by 0.4 eV per atom on average, and a compound carries its elements' errors in proportion.", "The states at the Fermi level are averaged over about 0.1 eV.", "The formation energy is relative to bcc V, ferromagnetic fcc Co (lower in r²SCAN than its usual form) and fcc Pt.", "Our list of phases has no other structure of this formula, so none was compared.", "r²SCAN puts the magnetic metals Cr, Fe and Co too low in energy beside many of their compounds, so one that has been made can seem unstable, most of all where that element is among its competing phases. In our tests, the formation energies of CoSb, Co₂P, Zr₂Co, HfCo₂, FeGe, FeSi and Cr₃Si lay about 0.1 to 0.2 eV per atom above measured ones, but those of Pt's alloys with Cr or Fe (CrPt₃, FePt, FePt₃ and Fe₃Pt) lay about as far below.", "r²SCAN can give a metal moments that are too large, or that the real one lacks, and can choose the wrong order."], "values": {"formation_energy_eV_per_atom": -0.431, "energy_above_hull_meV_per_atom": 30, "cohesive_energy_eV_per_atom": 5.62, "band_gap_eV": 0.0, "states_at_fermi_level_per_eV_per_atom": 0.69, "unenhanced_sommerfeld_coefficient_mJ_per_K2_per_mol_of_atoms": 1.63, "density_g_per_cm3": 15.06, "volume_Å3_per_atom": 13.78, "magnetic_order": "ferrimagnetic", "kind_of_order_is_decided_in_this_method": true, "net_moment_μB_per_formula_unit": 0.12, "formation_energy_with_spin_orbit_eV_per_atom": -0.422, "band_gap_with_spin_orbit_eV": 0.0, "states_at_fermi_level_with_spin_orbit_per_eV_per_atom": 0.7, "dimensions_of_bonding": 3, "is_polar": false, "nearest_neighbours_Å": {"Co–Pt": 2.69, "V–Pt": 2.69}, "neighbours": {"V": "8 Pt at 2.69 Å and 4 Co at 2.70 Å [cuboctahedron]", "Co": "8 Pt at 2.69 Å and 4 V at 2.70 Å [cuboctahedron]", "Pt": "4 V at 2.69 Å, 4 Co at 2.69 Å and 4 Pt at 2.70 Å [cuboctahedron]"}, "shortest_distances_of_other_pairs_Å": {"V–V": 3.78, "Co–Co": 3.78}, "lowest_mixture_of_other_formulas": [{"formula": "VPt2", "space_group": "Immm", "share_of_atoms": 0.75, "formation_energy_eV_per_atom": -0.615, "structure_is_from": "the Materials Project"}, {"formula": "Co", "share_of_atoms": 0.25}], "energy_above_that_mixture_meV_per_atom": 30}, "structure": {"cell": {"a": 3.82, "c": 3.778}, "sites": [["V", "1a", 0, 0, 0], ["Co", "1c", 0.5, 0.5, 0], ["Pt", "2e", 0, 0.5, 0.5]], "relaxed_in": "r²SCAN", "before_relaxation": {"source": "a calculated one from the Alexandria database", "space_group": "P4/mmm", "cell": {"a": 3.824, "c": 3.789}, "sites": [["V", "1a", 0, 0, 0], ["Co", "1c", 0.5, 0.5, 0], ["Pt", "2e", 0, 0.5, 0.5]]}}, "run_times": {"relaxation_and_ground_state": ["The learned potential PET-OMat, first guess at the structure, which DFT may not use (4 atoms): 7 s on 4 vCPUs (Intel Xeon).", "r²SCAN single point, 13 runs: from 6 s (4 atoms, 800 k-points, light settings) to 67 s (16 atoms, 200 k-points, spin-polarised, light settings) on 4 vCPUs (AMD EPYC), summing to 4.4 min.", "r²SCAN relaxation, 3 runs (4 atoms, 686 k-points, spin-polarised, 5 steps): 16 to 21 s each on 4 vCPUs (AMD EPYC), summing to 54 s.", "r²SCAN relaxation, 4 runs (spin-polarised): from 16 s (8 atoms, 7×7×7 k-mesh, 6 steps) to 21 s (4 atoms, 3,920 k-points, 5 steps) on 16 vCPUs (AMD EPYC), summing to 77 s.", "r²SCAN single point with band energies (4 atoms, 3,744 k-points, bands at 322 k-points, spin-polarised): 14 s on 16 vCPUs (AMD EPYC).", "r²SCAN single point with density of states (4 atoms, 2,662 k-points, spin-polarised): 22 s on 4 vCPUs (AMD EPYC).", "r²SCAN+SOC single point with density of states (4 atoms, 2,662 k-points): 21 s on 16 vCPUs (AMD EPYC).", "Together these used 53 vCPU-minutes."]}}